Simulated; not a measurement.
{"material": "amorphous W₅₇B₃₁Nb₁₂", "nominal_atomic_percent": {"B": 31.0, "Nb": 12.0, "W": 57.0}, "how_its_cells_were_made": "The learned potential PET-MAD-S 1.6 cooled 6 melts of about 100 atoms (starting temperature 4500 K) at 120 K/ps, with its pressure corrected to DFT's, to 45% of their starting temperature, and then to 300 K in a few ps. VASP, in r²SCAN at one k-point, without spin, then relaxed each glass's atoms and volume at 0 K. So fast a quench leaves more disorder than a real glass has, and the composition may really crystallise or unmix.", "cell": "Number 5 of 6. One cell's values scatter about the glass's.", "atoms_in_the_cell": {"B": 30, "Nb": 12, "W": 56}, "structure": {"method": "A learned potential's quench, relaxed in r²SCAN by VASP.", "cubic_cell_side_angstrom": 10.974, "positions_angstrom": {"B": [[1.34, 6.75, 2.69], [10.59, 7.32, 9.2], [4.81, 7.19, 8.29], [3.82, 9.79, 0.22], [8.63, 6.63, 1.37], [1.58, 10.77, 8.87], [0.61, 10.92, 2.07], [4.97, 4.7, 8.31], [1.4, 4.36, 8.09], [9.01, 1.27, 0.61], [1.17, 8.04, 9.8], [4.36, 1.71, 1.31], [10.44, 3.71, 10.18], [1.2, 0.52, 3.62], [9.38, 3.91, 3.31], [8.56, 1.37, 8.29], [8.58, 5.24, 7.46], [7.35, 9.37, 0.82], [4.66, 4.64, 0.55], [0.9, 3.28, 9.38], [3.61, 3.12, 0.68], [1.37, 1.11, 1.07], [10.05, 9.27, 7.13], [7.64, 1.48, 3.97], [7.05, 7.55, 1.38], [4.58, 2.68, 4.49], [3.93, 1.9, 8.62], [5.77, 10.06, 6.61], [4.21, 6.54, 5.05], [5.59, 5.56, 4.15]], "Nb": [[8.14, 2.78, 10.15], [2.63, 5.17, 1.53], [5.95, 5.85, 6.47], [6.02, 0.87, 8.5], [10.14, 3.26, 7.81], [4.99, 6.53, 2.08], [6.24, 7.8, 4.57], [10.85, 1.24, 10.01], [10.81, 7.42, 0.66], [6.81, 3.54, 4.73], [5.56, 8.28, 10.63], [3.03, 10.66, 2.3]], "W": [[0.12, 0.16, 7.03], [0.64, 8.88, 2.92], [10.35, 9.55, 9.28], [1.41, 9.97, 0.11], [8.16, 10.33, 7.13], [1.78, 2.0, 7.85], [1.44, 6.76, 5.09], [9.27, 5.5, 9.61], [2.91, 1.33, 5.1], [5.49, 1.18, 3.13], [1.15, 8.4, 7.45], [10.08, 8.21, 5.23], [3.22, 7.98, 3.57], [6.75, 5.88, 8.95], [7.28, 3.4, 7.56], [9.79, 10.12, 1.01], [3.49, 10.9, 7.34], [5.51, 3.23, 10.0], [1.69, 9.82, 5.17], [3.93, 8.24, 6.41], [7.34, 10.28, 4.58], [3.1, 5.86, 7.39], [8.37, 7.93, 10.37], [9.84, 4.66, 1.16], [10.96, 5.93, 7.33], [2.59, 7.79, 0.83], [10.43, 1.9, 2.24], [4.11, 6.11, 10.12], [3.56, 4.59, 4.49], [3.07, 3.82, 9.53], [5.64, 9.24, 2.38], [9.63, 4.77, 5.42], [0.71, 4.35, 3.39], [5.62, 0.13, 0.38], [7.74, 0.24, 2.08], [5.88, 1.2, 5.82], [6.43, 8.63, 8.13], [2.61, 2.38, 2.71], [5.18, 3.77, 2.44], [1.18, 3.22, 0.58], [0.21, 1.94, 5.09], [8.67, 1.67, 5.96], [8.82, 7.54, 7.62], [3.12, 1.04, 10.45], [7.58, 5.53, 3.11], [4.33, 3.14, 6.84], [8.04, 10.79, 10.05], [7.77, 2.91, 2.02], [10.09, 6.4, 3.25], [9.9, 10.81, 4.01], [4.52, 10.1, 4.7], [3.24, 8.84, 9.13], [1.49, 4.0, 5.95], [6.9, 5.38, 0.49], [1.03, 5.6, 9.91], [8.54, 8.53, 2.74]]}}, "density": {"method": "The volume that VASP's r²SCAN gave after the learned potential's quench.", "known_error": "Against 31 measured amorphous metals it was 3% high on average, and its root-mean-square error in a change was 9%.", "g_per_cm3": 14.7}, "resistivity": {"method": "Calculated by the Kubo–Greenwood formula, in r²SCAN without spin, by our plane-wave PAW DFT code, at 500 eV on a shifted 3×3×3 mesh. The formula's delta function is broadened to a half-width of 0.1 eV at 1/e of its height. The conductivity is averaged over the axes. The structure is VASP's relaxed one, with no thermal motion, so the temperature enters only by the Fermi function. Spin–orbit coupling, localisation beyond the cell, and a real sample's impurities, voids and surfaces are left out.", "known_error": "It narrowly missed our bar on 93 measured amorphous metals with under 40% of Mn, Fe and Co. It was about 10% low on average, and the root-mean-square error of the logarithm was 26% (32% among films), against 53% for one constant. By a split made afterwards, the 71 that are based on transition metals give 21% against 28%, with 83% of clearly different pairs in the right order, where our bar is 85%. All ten that measure over 300 µΩ cm came out at 0.4 to 0.7 of that. Only one of the 93 held nitrogen, and none was a boride or phosphide of an early transition metal.", "cautions": ["Some of these results are doubtful; see the notes after them."], "at_300_k_microohm_cm": 167.0, "at_other_broadenings_microohm_cm": {"0.05 eV": 191.0, "0.2 eV": 163.0, "0.4 eV": 157.0}, "notes_on_the_results": {"cautions": ["In this cell, the program found no broadening at which the conductivity is level at 300 K.", "Among the checked alloys that were calculated at 100 to 200 µΩ cm, one constant did as well as this method (22%), so a small difference from another such alloy may not be real."]}}, "density_of_states": {"method": "Our sums over the same levels, in r²SCAN without spin, by our plane-wave PAW DFT code, each broadened by exp(−x²/s²) with s = 0.15 eV, and counting both spins.", "known_error": "It wasn't checked against measurements. A measured Sommerfeld coefficient is larger than the bare one, by the electrons' coupling to vibrations and spins.", "at_the_fermi_level_per_ev_and_atom": 0.45}, "run_times": ["r²SCAN ground state and Kubo–Greenwood sums in our DFT code (98 atoms): 141 s on 16 vCPUs (AMD EPYC)."]}